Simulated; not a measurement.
{"material": "TiN on 3C-SiC(110)", "family": "contacts to silicon carbide", "design": {"semiconductor": "3C-SiC", "face": "(110)", "contact": "TiN"}, "name": "TiN on 3C-SiC(110)", "semiconductor": "3C-SiC", "semiconductor_face": "(110)", "contact": "TiN", "contact_structure": "rock salt", "contact_space_group": "Fm-3m", "spin": "none, so any magnetic order is left out", "terminating_element": null, "segregated_element": null, "method": "Periodic cells of alternating semiconductor and contact, each with two interfaces and its own orientation of the contact, which takes the strain. The learned potential PET-MAD chose each cell's endings and arrangement. Our DFT code then relaxed all but the semiconductor's middle in r²SCAN (PAW, 480 eV). A barrier joins r²SCAN's Fermi level to the bulk's HSE06 band edges through the electrostatic potential in that middle, with spin–orbit coupling in the valence edge. It and the interface energy are means of the cell's two interfaces. The interface energy is against the bulk semiconductor and the strained contact, whose strain energy is the learned potential's, at the chemical potentials given, which are in the middle of any range that is left free, and against the pure element for any added atoms. That with no reservoir has each cell at the potentials that favour it least, of those that the two crystals allow. A relaxation has settled once its forces are under 0.12 eV/Å and the next step promises under 0.03 eV, or once they are under 0.35 eV/Å and two steps have gained under 0.03 eV.", "check_against_measurements": {"summary": "This method failed its comparison with measurements on such contacts. Against 8 published barriers of cleanly laid or reacted contacts on bare 6H-SiC, it was 0.39 eV off (root mean square), and 0.18 eV too high on average. Seven more, on oxygen-covered 3C-SiC, were 0.71 eV too low. Over all 15, the difference between two contacts was 0.51 eV off, which is worse than the 0.41 eV of predicting none, and had the right sign in only 12 of 23 pairs that differ by 0.2 eV or more. Most compounds, and interface energies, are unchecked. The calculated gaps are 0.11 to 0.14 eV under the measured ones in Hara's thesis (Kyoto University). So these values are this method's, and aren't known to be a real contact's.", "properties": {}}, "notes": ["with one cell, the barrier is that of the arrangement found, and another search could give a different one", "every interface is clean and at 0 K; the search lets the outer 3 to 4 Å of each crystal mix, which for a reactive metal can take up most or all of the contact, as that may be only 11 Å thick", "the search is short and can miss the lowest arrangement, and the barriers have no image lowering or band bending", "the k-mesh is shifted to leave out the zone's centre, so states at a band's very edge aren't sampled; a negative barrier means that the Fermi level lies in the band, and its size is rough", "VASP supplied the band edges' small steps from the k-mesh to the true extrema, and the spin–orbit shift"], "electron_barrier_eV": 0.36, "hole_barrier_eV": 1.86, "hse06_band_gap_eV": 2.22, "interface_energy_J_per_m2": 1.61, "interface_energy_with_no_reservoir_J_per_m2": 1.61, "values_are": "means over the cells", "cells_without_a_result": 0, "barrier_standard_error_eV": 0.27, "barrier_standard_error_is": "from the 0.27 eV by which such a contact's cells usually scatter", "chemical_potentials_against_the_elements_eV": {"Si": -0.36, "C": -0.36, "Ti": -1.95, "N": -1.95}, "cells": [{"contact_face": "(110)", "contact_strains_percent": [2.9, 2.9], "area_angstrom2": 26.8, "formula": "C24N18Si24Ti18", "electron_barrier_eV": 0.36, "hole_barrier_eV": 1.86, "interface_energy_J_per_m2": 1.61, "k_mesh": [6, 6, 1], "largest_force_eV_per_angstrom": 0.087, "relaxation_settled": true, "thickest_mixed_layer_angstrom": 0.0, "contact_atoms": 36, "contact_atoms_over_3.6_angstrom_from_the_semiconductors": 20, "structure_from_the_learned_potential": {"lattice_angstrom": [[3.079, 4.354, 0.0], [-3.079, 4.354, 0.0], [1.536, -2.178, 32.038]], "species": ["Ti", "Ti", "N", "N", "N", "N", "Ti", "Ti", "Ti", "Ti", "N", "N", "C", "C", "Si", "Si", "Si", "Si", "C", "C", "Si", "C", "Si", "C", "Si", "C", "Si", "C", "Si", "C", "Si", "C", "Si", "C", "Si", "C", "Si", "C", "Si", "C", "Si", "C", "Si", "C", "Si", "C", "Si", "C", "Si", "C", "Si", "C", "C", "C", "Si", "Si", "Si", "Si", "C", "C", "N", "N", "Ti", "Ti", "Ti", "Ti", "N", "N", "N", "N", "Ti", "Ti", "N", "N", "Ti", "Ti", "N", "N", "Ti", "Ti", "N", "N", "Ti", "Ti"], "cartesian_positions_angstrom": [[-1.541, 3.808, -13.058], [1.537, 3.808, -13.058], [-1.539, 5.985, -13.071], [1.54, 5.985, -13.071], [-0.001, 8.153, -11.602], [-0.001, 3.799, -11.602], [-0.003, 5.958, -11.58], [-0.003, 1.604, -11.58], [-1.544, 3.871, -10.246], [1.535, 3.872, -10.246], [-1.541, 5.919, -10.09], [1.538, 5.919, -10.09], [0.0, 3.288, -8.477], [0.0, 7.642, -8.477], [1.539, 2.168, -8.416], [-1.539, 2.168, -8.416], [0.0, -0.011, -6.945], [-0.0, 4.343, -6.945], [-1.54, 5.428, -6.924], [1.539, 5.428, -6.923], [-1.54, 6.533, -5.38], [-0.001, 7.62, -5.392], [-1.54, 2.18, -5.38], [-0.0, 3.266, -5.392], [-3.079, 4.354, -3.848], [-1.539, 5.442, -3.848], [0.0, 4.354, -3.848], [1.539, 5.442, -3.848], [-1.539, 6.531, -2.309], [0.0, 7.619, -2.309], [-1.539, 2.177, -2.309], [0.0, 3.265, -2.309], [-3.079, 4.354, -0.77], [-1.539, 5.442, -0.77], [0.0, 4.354, -0.77], [1.539, 5.442, -0.77], [-1.539, 6.531, 0.77], [0.0, 7.619, 0.77], [-1.539, 2.177, 0.77], [0.0, 3.265, 0.77], [-3.079, 4.354, 2.309], [-1.539, 5.442, 2.309], [0.0, 4.354, 2.309], [1.539, 5.442, 2.309], [-1.539, 6.531, 3.848], [0.0, 7.619, 3.848], [-1.539, 2.177, 3.848], [0.0, 3.265, 3.848], [-3.08, 4.356, 5.381], [-1.54, 5.442, 5.391], [-0.001, 4.356, 5.381], [1.538, 5.442, 5.391], [0.0, 7.603, 6.922], [0.0, 3.25, 6.922], [-1.539, 2.164, 6.946], [1.539, 2.164, 6.946], [0.001, -0.009, 8.416], [0.001, 4.345, 8.416], [-1.538, 5.463, 8.477], [1.541, 5.463, 8.477], [-0.001, 8.098, 10.093], [-0.001, 3.744, 10.093], [-0.004, 6.047, 10.249], [-0.004, 1.694, 10.249], [-1.542, 3.779, 11.582], [1.536, 3.78, 11.582], [1.538, 5.976, 11.602], [-1.54, 5.976, 11.602], [-0.001, 3.808, 13.071], [-0.001, 8.162, 13.071], [-0.003, 5.986, 13.061], [-0.003, 1.631, 13.061], [1.538, 5.978, 14.553], [-1.541, 5.978, 14.553], [1.536, 3.802, 14.536], [-1.543, 3.802, 14.536], [-0.002, 3.803, 16.019], [-0.002, 8.156, 16.019], [-0.005, 1.628, 16.02], [-0.005, 5.982, 16.02], [1.537, 5.978, 17.485], [-1.542, 5.978, 17.485], [1.535, 3.802, 17.504], [-1.544, 3.802, 17.504]]}, "structure_relaxed_in_r2scan": {"lattice_angstrom": [[3.079, 4.354, 0.0], [-3.079, 4.354, 0.0], [1.537, -2.182, 32.003]], "species": ["Ti", "Ti", "N", "N", "N", "N", "Ti", "Ti", "Ti", "Ti", "N", "N", "C", "C", "Si", "Si", "Si", "Si", "C", "C", "Si", "C", "Si", "C", "Si", "C", "Si", "C", "Si", "C", "Si", "C", "Si", "C", "Si", "C", "Si", "C", "Si", "C", "Si", "C", "Si", "C", "Si", "C", "Si", "C", "Si", "C", "Si", "C", "C", "C", "Si", "Si", "Si", "Si", "C", "C", "N", "N", "Ti", "Ti", "Ti", "Ti", "N", "N", "N", "N", "Ti", "Ti", "N", "N", "Ti", "Ti", "N", "N", "Ti", "Ti", "N", "N", "Ti", "Ti"], "cartesian_positions_angstrom": [[-1.54, 3.802, -13.027], [1.538, 3.802, -13.027], [-1.54, 5.988, -13.056], [1.539, 5.988, -13.056], [-0.001, 8.17, -11.58], [-0.001, 3.816, -11.58], [-0.002, 5.973, -11.586], [-0.002, 1.619, -11.586], [-1.54, 3.878, -10.233], [1.538, 3.878, -10.233], [-1.54, 5.917, -10.093], [1.538, 5.917, -10.093], [-0.001, 3.281, -8.471], [-0.001, 7.635, -8.471], [1.538, 2.171, -8.418], [-1.54, 2.171, -8.418], [-0.001, -0.01, -6.947], [-0.0, 4.343, -6.947], [-1.54, 5.424, -6.925], [1.539, 5.425, -6.925], [-1.539, 6.534, -5.386], [-0.0, 7.62, -5.387], [-1.54, 2.18, -5.385], [-0.0, 3.266, -5.387], [-3.079, 4.354, -3.848], [-1.539, 5.442, -3.848], [0.0, 4.354, -3.848], [1.539, 5.442, -3.848], [-1.539, 6.531, -2.309], [0.0, 7.619, -2.309], [-1.539, 2.177, -2.309], [0.0, 3.265, -2.309], [-3.079, 4.354, -0.77], [-1.539, 5.442, -0.77], [0.0, 4.354, -0.77], [1.539, 5.442, -0.77], [-1.539, 6.531, 0.77], [0.0, 7.619, 0.77], [-1.539, 2.177, 0.77], [0.0, 3.265, 0.77], [-3.079, 4.354, 2.309], [-1.539, 5.442, 2.309], [0.0, 4.354, 2.309], [1.539, 5.442, 2.309], [-1.539, 6.531, 3.848], [0.0, 7.619, 3.848], [-1.539, 2.177, 3.848], [0.0, 3.265, 3.848], [-3.079, 4.357, 5.386], [-1.54, 5.443, 5.388], [-0.0, 4.357, 5.386], [1.539, 5.443, 5.388], [-0.001, 7.601, 6.927], [-0.001, 3.247, 6.927], [-1.541, 2.166, 6.95], [1.538, 2.166, 6.949], [-0.001, -0.006, 8.421], [-0.002, 4.348, 8.421], [-1.541, 5.458, 8.474], [1.538, 5.458, 8.474], [-0.002, 8.094, 10.097], [-0.002, 3.74, 10.097], [-0.002, 6.054, 10.238], [-0.002, 1.701, 10.238], [-1.542, 3.796, 11.59], [1.536, 3.796, 11.59], [1.537, 5.992, 11.586], [-1.542, 5.992, 11.586], [-0.002, 3.808, 13.061], [-0.002, 8.162, 13.062], [-0.002, 5.975, 13.032], [-0.002, 1.621, 13.032], [1.537, 5.985, 14.535], [-1.542, 5.985, 14.535], [1.536, 3.812, 14.556], [-1.542, 3.812, 14.556], [-0.003, 3.807, 16.005], [-0.003, 8.161, 16.005], [-0.003, 1.631, 16.006], [-0.003, 5.985, 16.006], [1.536, 5.983, 17.475], [-1.542, 5.983, 17.475], [1.537, 3.81, 17.454], [-1.542, 3.81, 17.454]]}}], "run_times": ["structure search with the learned potential PET-MAD, 4 runs (84 to 212 atoms): 435 to 893 s each on 16 vCPUs (AMD EPYC, Intel Xeon).", "r²SCAN relaxation in our DFT code (84 atoms): 77 s on 16 vCPUs (AMD EPYC).", "r²SCAN single point in our DFT code (84 atoms): 128 s on 16 vCPUs (AMD EPYC)."]}